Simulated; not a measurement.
{"material": "RhIn on ZnO(000-1)", "family": "contacts to zinc oxide and gallium oxide", "design": {"semiconductor": "ZnO", "face": "(000-1)", "contact": "RhIn"}, "name": "RhIn on ZnO(000-1)", "semiconductor": "ZnO", "semiconductor_face": "(000-1)", "contact": "RhIn", "contact_structure": "relaxed from COD 1539275", "contact_space_group": "Pm-3m", "spin": "none, so any magnetic order is left out", "terminating_element": null, "segregated_element": null, "method": "Periodic cells of alternating semiconductor and contact, each with two interfaces and its own orientation of the contact, which takes the strain. The learned potential PET-MAD chose each cell's endings and arrangement. Our DFT code then relaxed all but the semiconductor's middle in r²SCAN (PAW, 480 eV). A barrier joins r²SCAN's Fermi level to the bulk's HSE06 band edges through the electrostatic potential in that middle, with spin–orbit coupling in the valence edge. It is the named face's, and the interface energy is the mean of that face's and the opposite one's. The interface energy is against the bulk semiconductor and the strained contact, whose strain energy is the learned potential's, at the chemical potentials given, which are in the middle of any range that is left free, and against the pure element for any added atoms. That with no reservoir has each cell at the potentials that favour it least, of those that the two crystals allow. A relaxation has settled once its forces are under 0.12 eV/Å and the next step promises under 0.03 eV, or once they are under 0.35 eV/Å and two steps have gained under 0.03 eV.", "check_against_measurements": {"summary": "This method failed its comparison with measurements on such contacts. Against published electron barriers of 28 contacts on ZnO and β-Ga₂O₃, it was 0.57 eV off (root mean square), and 0.28 eV too low on average. The difference between two contacts was 0.75 eV off, which is worse than the 0.25 eV of predicting none, as it makes barriers vary with the metal far more than measured ones do. Compounds and interface energies are unchecked. That comparison came before the search was made to favour stoichiometric faces, and a rerun of most of its cases was still worse than predicting none. The calculated gaps of ZnO and β-Ga₂O₃ are only 2.50 and 4.19 eV, against a measured 3.35 (as quoted in Allen's thesis, University of Canterbury, 2008) and 4.88 (as quoted by Mock et al., Physical Review B 96, 245205, 2017), so hole barriers are probably too low. So these values are this method's, and aren't known to be a real contact's.", "properties": {}}, "notes": ["on this polar face the barrier is rough, as the potential's slope in the semiconductor's middle is followed in a straight line to the face", "every interface is clean and at 0 K; the search lets the outer 3 to 4 Å of each crystal mix, which for a reactive metal can take up most or all of the contact, as that may be only 11 Å thick", "the search is short and can miss the lowest arrangement, and the barriers have no image lowering or band bending", "the k-mesh is shifted to leave out the zone's centre, so states at a band's very edge aren't sampled; a negative barrier means that the Fermi level lies in the band, and its size is rough", "VASP supplied the band edges' small steps from the k-mesh to the true extrema, and the spin–orbit shift", "in choosing the cells, any more or less O than a stoichiometric face has was priced at whichever end of the semiconductor's range of chemical potentials favours it least", "the search could add or remove outer atoms, so the element that meets the contact needn't be the one that usually ends this face"], "caution": "Some of these results are doubtful; see the notes after them.", "electron_barrier_eV": 0.58, "hole_barrier_eV": 1.92, "hse06_band_gap_eV": 2.5, "interface_energy_J_per_m2": 1.23, "interface_energy_with_no_reservoir_J_per_m2": 1.55, "values_are": "means over the cells", "cells_without_a_result": 0, "barrier_standard_error_eV": 0.27, "barrier_standard_error_is": "from the 0.27 eV by which such a contact's cells usually scatter", "chemical_potentials_against_the_elements_eV": {"Zn": -1.64, "O": -1.64, "Rh": -0.52, "In": -0.52}, "cells": [{"contact_face": "(111)", "contact_strains_percent": [-5.5, -5.5], "area_angstrom2": 63.6, "formula": "In29O63Rh24Zn63", "electron_barrier_eV": 0.58, "hole_barrier_eV": 1.92, "interface_energy_J_per_m2": 1.23, "rough_electron_barrier_at_the_opposite_face_eV": -0.51, "k_mesh": [4, 4, 1], "largest_force_eV_per_angstrom": 0.096, "relaxation_settled": true, "thickest_mixed_layer_angstrom": 2.0, "contact_atoms": 53, "contact_atoms_over_3.6_angstrom_from_the_semiconductors": 37, "structure_from_the_learned_potential": {"lattice_angstrom": [[6.478, 5.61, 0.0], [-8.097, 2.805, 0.0], [-4.926, -0.826, 38.082]], "species": ["Rh", "Rh", "Rh", "Rh", "In", "In", "In", "In", "Rh", "Rh", "Rh", "Rh", "Zn", "In", "In", "In", "Zn", "In", "Zn", "O", "O", "O", "Zn", "O", "Zn", "O", "O", "Zn", "O", "Zn", "Zn", "Zn", "O", "Zn", "Zn", "Zn", "O", "O", "Zn", "O", "O", "O", "O", "Zn", "Zn", "Zn", "Zn", "Zn", "Zn", "Zn", "Zn", "O", "O", "O", "O", "O", "O", "O", "Zn", "Zn", "Zn", "Zn", "Zn", "Zn", "Zn", "O", "O", "O", "O", "O", "O", "O", "Zn", "Zn", "Zn", "Zn", "Zn", "Zn", "Zn", "O", "O", "O", "O", "O", "O", "O", "Zn", "Zn", "Zn", "Zn", "Zn", "Zn", "Zn", "O", "O", "O", "O", "O", "O", "O", "Zn", "Zn", "Zn", "Zn", "Zn", "Zn", "Zn", "O", "O", "O", "O", "O", "O", "O", "Zn", "Zn", "Zn", "Zn", "Zn", "Zn", "Zn", "O", "O", "O", "O", "O", "O", "O", "Zn", "Zn", "Zn", "Zn", "Zn", "Zn", "Zn", "O", "O", "O", "O", "O", "O", "O", "In", "In", "In", "In", "In", "Rh", "Rh", "Rh", "Rh", "In", "In", "In", "In", "Rh", "Rh", "Rh", "Rh", "In", "In", "In", "In", "Rh", "Rh", "Rh", "Rh", "In", "In", "In", "In", "Rh", "Rh", "Rh", "Rh", "In", "In", "In", "In"], "cartesian_positions_angstrom": [[0.049, 3.612, -15.956], [-3.994, 5.002, -15.913], [3.28, 6.431, -15.908], [-0.746, 7.826, -15.918], [2.453, 4.072, -14.906], [-1.557, 5.455, -14.899], [-0.739, 1.297, -14.898], [-4.812, 2.692, -14.853], [4.919, 4.543, -14.035], [0.818, 5.938, -13.884], [-2.331, 3.128, -13.85], [1.643, 1.789, -13.825], [0.11, 3.659, -13.21], [3.264, 6.358, -13.039], [-4.011, 5.03, -13.009], [-0.775, 7.817, -12.987], [0.136, 5.646, -11.181], [-1.701, 2.852, -11.24], [1.653, 2.695, -11.175], [-1.52, 6.502, -10.115], [0.052, 3.763, -10.316], [3.164, 3.685, -10.103], [-4.903, 2.827, -10.406], [1.592, 6.551, -10.065], [-3.209, 5.71, -10.557], [-3.255, 3.784, -10.044], [-1.634, 0.983, -10.068], [3.21, 5.559, -10.491], [-6.514, 3.797, -10.051], [-1.646, 8.408, -10.495], [0.016, 3.751, -8.312], [3.199, 3.719, -8.09], [-3.242, 5.635, -7.525], [1.581, 6.529, -8.058], [-3.205, 3.746, -8.036], [-6.491, 3.793, -8.049], [-1.622, 8.4, -7.532], [3.242, 5.614, -7.534], [-1.616, 0.978, -8.05], [-4.861, 2.815, -7.522], [-0.0, 5.558, -7.505], [-1.567, 2.844, -7.52], [1.573, 2.844, -7.499], [-1.577, 6.515, -8.1], [-4.859, 2.808, -5.507], [-3.24, 5.62, -5.516], [-1.601, 2.818, -5.521], [-0.002, 5.593, -5.517], [-0.0, -0.004, -5.52], [1.604, 2.82, -5.512], [3.239, 5.612, -5.52], [-6.48, 3.747, -4.926], [3.236, 3.745, -4.922], [-3.234, 3.746, -4.929], [-1.616, 6.545, -4.921], [-1.618, 0.942, -4.93], [-0.001, 3.742, -4.896], [1.618, 6.546, -4.926], [-6.478, 3.74, -2.929], [3.239, 3.74, -2.929], [-3.239, 3.74, -2.929], [-1.619, 6.545, -2.929], [-1.619, 0.935, -2.929], [0.0, 3.74, -2.929], [1.619, 6.545, -2.929], [-4.858, 2.805, -2.296], [-3.239, 5.61, -2.296], [-1.619, 2.805, -2.296], [0.0, 5.61, -2.296], [0.0, 0.0, -2.296], [1.619, 2.805, -2.296], [3.239, 5.61, -2.296], [-4.858, 2.805, -0.316], [-3.239, 5.61, -0.316], [-1.619, 2.805, -0.316], [0.0, 5.61, -0.316], [0.0, 0.0, -0.316], [1.619, 2.805, -0.316], [3.239, 5.61, -0.316], [-6.478, 3.74, 0.316], [3.239, 3.74, 0.316], [-3.239, 3.74, 0.316], [-1.619, 6.545, 0.316], [-1.619, 0.935, 0.316], [0.0, 3.74, 0.316], [1.619, 6.545, 0.316], [-6.478, 3.74, 2.296], [3.239, 3.74, 2.296], [-3.239, 3.74, 2.296], [-1.619, 6.545, 2.296], [-1.619, 0.935, 2.296], [0.0, 3.74, 2.296], [1.619, 6.545, 2.296], [-4.858, 2.805, 2.929], [-3.239, 5.61, 2.929], [-1.619, 2.805, 2.929], [0.0, 5.61, 2.929], [0.0, 0.0, 2.929], [1.619, 2.805, 2.929], [3.239, 5.61, 2.929], [-4.86, 2.8, 4.906], [-3.243, 5.621, 4.897], [-1.601, 2.791, 4.905], [-0.02, 5.592, 4.904], [-0.014, -0.015, 4.897], [1.615, 2.822, 4.905], [3.252, 5.6, 4.897], [-6.496, 3.744, 5.493], [3.24, 3.74, 5.567], [-3.225, 3.746, 5.493], [-1.626, 6.541, 5.568], [-1.619, 0.926, 5.568], [-0.002, 3.736, 5.583], [1.618, 6.522, 5.493], [-1.629, 6.537, 7.544], [-1.617, 0.918, 7.545], [3.24, 3.739, 7.544], [-3.202, 3.776, 7.448], [-0.002, 3.732, 7.577], [1.636, 6.479, 7.447], [-6.539, 3.743, 7.448], [-4.861, 2.797, 7.896], [0.011, 5.626, 8.165], [1.631, 2.774, 8.162], [-1.649, 2.796, 8.161], [-1.616, 8.401, 8.21], [3.239, 5.609, 8.209], [-3.248, 5.602, 8.206], [-4.863, 2.785, 9.782], [0.077, 5.693, 10.141], [1.66, 2.677, 10.136], [-1.743, 2.812, 10.135], [-1.542, 8.354, 10.196], [3.238, 5.691, 10.195], [-3.324, 5.556, 10.19], [-0.004, 3.728, 10.534], [-6.356, 3.627, 10.772], [1.645, 6.689, 10.781], [-3.39, 3.675, 10.766], [-1.652, 6.452, 10.821], [3.18, 3.793, 10.82], [-1.538, 0.938, 10.819], [-0.01, 3.724, 12.64], [-1.082, 1.079, 12.966], [-1.766, 5.98, 12.964], [2.825, 4.12, 12.963], [-4.84, 2.83, 12.544], [0.769, 5.928, 14.175], [1.524, 1.945, 14.168], [-2.326, 3.296, 14.167], [4.851, 4.66, 14.517], [-0.711, 7.956, 15.096], [3.156, 6.609, 15.099], [-4.091, 5.03, 15.11], [-0.013, 3.72, 15.46], [-0.838, 1.338, 16.294], [-1.663, 5.634, 16.293], [2.468, 4.203, 16.296], [-4.868, 2.79, 16.325], [0.797, 6.06, 17.191], [4.847, 4.659, 17.294], [-2.438, 3.258, 17.192], [1.606, 1.855, 17.193], [-4.068, 5.108, 18.248], [-0.013, 3.725, 18.276], [-0.802, 7.935, 18.248], [3.213, 6.545, 18.245], [-1.636, 5.596, 19.203], [2.42, 4.192, 19.203], [-4.871, 2.789, 19.23], [-0.824, 1.383, 19.202], [1.6, 1.861, 20.2], [-2.436, 3.257, 20.201], [4.843, 4.66, 20.193], [0.793, 6.053, 20.198], [-4.062, 5.132, 21.198], [-0.016, 3.725, 21.214], [-0.831, 7.926, 21.191], [3.23, 6.524, 21.198]]}, "structure_relaxed_in_r2scan": {"lattice_angstrom": [[6.478, 5.61, 0.0], [-8.097, 2.805, 0.0], [-4.914, -0.819, 38.071]], "species": ["Rh", "Rh", "Rh", "Rh", "In", "In", "In", "In", "Rh", "Rh", "Rh", "Rh", "Zn", "In", "In", "In", "Zn", "In", "Zn", "O", "O", "O", "Zn", "O", "Zn", "O", "O", "Zn", "O", "Zn", "Zn", "Zn", "O", "Zn", "Zn", "Zn", "O", "O", "Zn", "O", "O", "O", "O", "Zn", "Zn", "Zn", "Zn", "Zn", "Zn", "Zn", "Zn", "O", "O", "O", "O", "O", "O", "O", "Zn", "Zn", "Zn", "Zn", "Zn", "Zn", "Zn", "O", "O", "O", "O", "O", "O", "O", "Zn", "Zn", "Zn", "Zn", "Zn", "Zn", "Zn", "O", "O", "O", "O", "O", "O", "O", "Zn", "Zn", "Zn", "Zn", "Zn", "Zn", "Zn", "O", "O", "O", "O", "O", "O", "O", "Zn", "Zn", "Zn", "Zn", "Zn", "Zn", "Zn", "O", "O", "O", "O", "O", "O", "O", "Zn", "Zn", "Zn", "Zn", "Zn", "Zn", "Zn", "O", "O", "O", "O", "O", "O", "O", "Zn", "Zn", "Zn", "Zn", "Zn", "Zn", "Zn", "O", "O", "O", "O", "O", "O", "O", "In", "In", "In", "In", "In", "Rh", "Rh", "Rh", "Rh", "In", "In", "In", "In", "Rh", "Rh", "Rh", "Rh", "In", "In", "In", "In", "Rh", "Rh", "Rh", "Rh", "In", "In", "In", "In", "Rh", "Rh", "Rh", "Rh", "In", "In", "In", "In"], "cartesian_positions_angstrom": [[0.042, 3.599, -15.964], [-4.003, 4.989, -15.902], [3.263, 6.417, -15.896], [-0.744, 7.825, -15.924], [2.441, 4.055, -14.898], [-1.544, 5.451, -14.904], [-0.728, 1.294, -14.9], [-4.809, 2.688, -14.814], [4.927, 4.539, -14.081], [0.834, 5.936, -13.88], [-2.303, 3.13, -13.878], [1.651, 1.773, -13.789], [0.108, 3.654, -13.218], [3.285, 6.353, -13.046], [-3.992, 5.041, -13.015], [-0.796, 7.79, -12.993], [0.162, 5.642, -11.201], [-1.723, 2.851, -11.252], [1.648, 2.681, -11.184], [-1.52, 6.506, -10.122], [0.033, 3.758, -10.331], [3.153, 3.686, -10.1], [-4.907, 2.829, -10.43], [1.594, 6.554, -10.07], [-3.214, 5.717, -10.59], [-3.258, 3.778, -10.047], [-1.631, 0.989, -10.07], [3.215, 5.554, -10.536], [-6.511, 3.796, -10.046], [-1.648, 8.416, -10.504], [0.015, 3.75, -8.342], [3.195, 3.719, -8.108], [-3.243, 5.634, -7.522], [1.58, 6.526, -8.078], [-3.205, 3.744, -8.054], [-6.492, 3.796, -8.057], [-1.623, 8.399, -7.525], [3.239, 5.614, -7.528], [-1.619, 0.978, -8.065], [-4.861, 2.813, -7.517], [-0.001, 5.553, -7.505], [-1.564, 2.845, -7.517], [1.567, 2.847, -7.492], [-1.576, 6.513, -8.123], [-4.859, 2.807, -5.515], [-3.24, 5.62, -5.526], [-1.6, 2.819, -5.531], [-0.002, 5.592, -5.528], [-0.001, -0.005, -5.526], [1.602, 2.821, -5.518], [3.238, 5.611, -5.528], [-6.481, 3.745, -4.919], [3.236, 3.744, -4.915], [-3.234, 3.744, -4.922], [-1.616, 6.543, -4.914], [-1.619, 0.941, -4.923], [-0.003, 3.743, -4.888], [1.616, 6.544, -4.919], [-6.478, 3.74, -2.929], [3.239, 3.74, -2.929], [-3.239, 3.74, -2.929], [-1.619, 6.545, -2.929], [-1.619, 0.935, -2.929], [0.0, 3.74, -2.929], [1.619, 6.545, -2.929], [-4.858, 2.805, -2.296], [-3.239, 5.61, -2.296], [-1.619, 2.805, -2.296], [0.0, 5.61, -2.296], [0.0, 0.0, -2.296], [1.619, 2.805, -2.296], [3.239, 5.61, -2.296], [-4.858, 2.805, -0.316], [-3.239, 5.61, -0.316], [-1.619, 2.805, -0.316], [0.0, 5.61, -0.316], [0.0, 0.0, -0.316], [1.619, 2.805, -0.316], [3.239, 5.61, -0.316], [-6.478, 3.74, 0.316], [3.239, 3.74, 0.316], [-3.239, 3.74, 0.316], [-1.619, 6.545, 0.316], [-1.619, 0.935, 0.316], [0.0, 3.74, 0.316], [1.619, 6.545, 0.316], [-6.478, 3.74, 2.296], [3.239, 3.74, 2.296], [-3.239, 3.74, 2.296], [-1.619, 6.545, 2.296], [-1.619, 0.935, 2.296], [0.0, 3.74, 2.296], [1.619, 6.545, 2.296], [-4.858, 2.805, 2.929], [-3.239, 5.61, 2.929], [-1.619, 2.805, 2.929], [0.0, 5.61, 2.929], [0.0, 0.0, 2.929], [1.619, 2.805, 2.929], [3.239, 5.61, 2.929], [-4.86, 2.801, 4.92], [-3.242, 5.623, 4.906], [-1.6, 2.793, 4.915], [-0.02, 5.592, 4.915], [-0.014, -0.014, 4.906], [1.614, 2.824, 4.915], [3.253, 5.6, 4.906], [-6.498, 3.746, 5.483], [3.24, 3.74, 5.56], [-3.223, 3.748, 5.484], [-1.625, 6.542, 5.56], [-1.619, 0.927, 5.56], [-0.002, 3.737, 5.579], [1.619, 6.52, 5.484], [-1.628, 6.538, 7.552], [-1.617, 0.921, 7.552], [3.239, 3.742, 7.551], [-3.201, 3.781, 7.452], [-0.003, 3.734, 7.59], [1.637, 6.478, 7.452], [-6.542, 3.747, 7.451], [-4.862, 2.798, 7.86], [0.011, 5.628, 8.152], [1.631, 2.776, 8.15], [-1.65, 2.797, 8.149], [-1.618, 8.402, 8.195], [3.24, 5.609, 8.195], [-3.248, 5.606, 8.192], [-4.868, 2.788, 9.756], [0.081, 5.693, 10.147], [1.655, 2.682, 10.143], [-1.746, 2.819, 10.141], [-1.547, 8.357, 10.199], [3.24, 5.69, 10.202], [-3.324, 5.57, 10.195], [-0.007, 3.73, 10.526], [-6.356, 3.626, 10.738], [1.649, 6.697, 10.741], [-3.401, 3.684, 10.73], [-1.65, 6.454, 10.81], [3.175, 3.798, 10.812], [-1.536, 0.944, 10.809], [-0.016, 3.723, 12.648], [-1.072, 1.076, 12.966], [-1.767, 5.978, 12.966], [2.805, 4.126, 12.973], [-4.822, 2.857, 12.528], [0.77, 5.914, 14.204], [1.51, 1.935, 14.194], [-2.32, 3.302, 14.191], [4.854, 4.662, 14.525], [-0.721, 7.942, 15.097], [3.159, 6.602, 15.084], [-4.097, 5.038, 15.098], [-0.014, 3.717, 15.476], [-0.838, 1.34, 16.334], [-1.667, 5.62, 16.335], [2.468, 4.203, 16.336], [-4.866, 2.787, 16.326], [0.8, 6.063, 17.195], [4.848, 4.656, 17.288], [-2.446, 3.251, 17.202], [1.614, 1.849, 17.194], [-4.069, 5.107, 18.26], [-0.012, 3.721, 18.281], [-0.806, 7.932, 18.25], [3.212, 6.538, 18.258], [-1.629, 5.595, 19.201], [2.419, 4.189, 19.207], [-4.871, 2.786, 19.22], [-0.818, 1.382, 19.201], [1.604, 1.856, 20.193], [-2.433, 3.256, 20.187], [4.849, 4.657, 20.182], [0.797, 6.055, 20.195], [-4.056, 5.132, 21.189], [-0.01, 3.724, 21.199], [-0.831, 7.921, 21.188], [3.241, 6.523, 21.185]]}}], "notes_on_the_results": {"notes": ["in its cell the two crystals have mixed, so the interface isn't abrupt: the barrier there is that of the mixed layer found, and not of the contact's own crystal and face, and the interface energy includes the heat of that reaction, as far as this thin cell and short search let it go", "the search could add or remove atoms at the chemical potentials given, as if from a reservoir, and the interface energy includes what that gained; had the two crystals been their only source, with pure elements left over, the same cells would give 1.55 J/m², or less if those elements reacted in turn"]}, "run_times": ["structure search with the learned potential PET-MAD (179 atoms): 823 s on 16 vCPUs (AMD EPYC).", "r²SCAN relaxation in our DFT code (179 atoms): 158 s on 16 vCPUs (AMD EPYC).", "r²SCAN single point in our DFT code (179 atoms): 1,405 s on 16 vCPUs (AMD EPYC)."]}